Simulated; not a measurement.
{"step": "cyclo[C(CHCH2)CCCHCH]* + O* → cyclo[C(CHCH)CCCHCH]* + OH*", "face": "Ru(10-15)", "about": "Part of a network of reactions for the thermal atomic layer deposition of Ru on itself. The slab was cut from the crystal at rev-vdW-DF2's lattice (a = 2.711, c = 4.276 Å), and is 7.2 Å thick, with its lowest 50% of atoms held. It has narrow (0001) terraces, between steps of both close-packed sorts. In rev-vdW-DF2's tests of this slab with Cl, CO and an adatom, a finer k-mesh than the energies' moved an energy of adsorption by up to 0.01 eV (0.6%), a wider cell (where the site was the same) by 0.01 eV (0.6%), and more held layers by 0.13 eV (7.0%), where the percentages are of those energies' mean size.", "method": "Plane-wave PAW DFT in our DFT code. rev-vdW-DF2 made the structures and vibrations, from starts that learned potentials proposed, and r²SCAN+rVV10, optB88-vdW and RPBE are single points on those structures. optB88-vdW is close kin to rev-vdW-DF2, so their agreement shows little, and RPBE has no dispersion, so it binds large fragments too weakly. A star marks what is adsorbed. Each fragment is alone in its cell on a clean face, where a film that grows is crowded and rough. Energies are electronic, with no zero-point energy unless they say so. The slab is Ru80, with its lowest 40 atoms held, in a cell of 1.35 nm² by 22.5 Å, with a dipole correction. Its k-mesh is 2×2 shifted for structures and 3×3 for energies, which are extrapolated from a Gaussian smearing of 0.2 eV. Each energy had a search for lower electronic states. rev-vdW-DF2's also tested for a magnet, and the other methods have spin only where it found one. Wavenumbers are with the slab held still, so by the reduced mass the stretch of a bond to one of its atoms is too low, by up to about half where that atom is much the lighter. Reactants and products are each at their lowest found, and apart, from runs that aren't among those timed here. Atoms count as bonded within 1.22 times the sum of their covalent radii plus 0.1 Å, and hollows of different stacking aren't told apart.", "search": "The learned potential PET-MAD began 18 scans and 40 guesses with the bonds half made, and refined the lowest, which it also tried at 24 other places. Another learned potential climbed from 32 copies of the lowest tops. DFT tried 4 of the lowest paths, and a lower one may exist. Moves between sites and conformers are taken to be faster than the step. One calculator jumped between all these structures, which is the likely cause of any warning on its trajectory's energy.", "known_errors": ["Against 15 barriers of small molecules on Ru, Rh, Ir and NiAl, derived from measurements (three are those of functionals that match molecular beams, one of them RPBE), the mean absolute error was 0.41 eV (46% of the mean size) in rev-vdW-DF2, 0.50 (55%) in r²SCAN+rVV10, 0.35 (39%) in optB88-vdW and 0.16 (18%) in RPBE. On average rev-vdW-DF2 put the 7 from the gas 0.56 eV (77%) too low, the 5 splittings on the surface 0.29 eV (31%) too low and the 3 recombinations 0.28 eV (22%) too high. In rev-vdW-DF2, 29 differences between them of over 0.2 eV (0.87 on average) were 58% off, and 86% had the right sign. So rev-vdW-DF2 missed our pass mark (0.2 eV and 25%, with differences under 50% off and 85% right in sign). RPBE met it. Trends between faces are barely tested. No measured case had a halogen, a precursor or a large ligand, or was on Mo or a silicide.", "A random 162 steps were searched again on PET-MAD alone, about three times as hard and from another seed. In rev-vdW-DF2 its top was over 0.1 eV lower (about 14% of a typical barrier) in 24, and that much higher in 11. Only 10 of the lower ones were converged saddles that lead to the products, and those were at most 0.5 eV lower.", "As a test of the program alone, VASP made r²SCAN+rVV10 single points on the same structures for 1099 steps of smaller fragments without spin. Its barriers differed from our DFT code's by a mean 0.004 eV (0.6% of their mean size), and by at most 0.03."], "outcome": "The top is a saddle that was converged on DFT's forces, with a negative curvature along its mode. DFT relaxations from its two sides gave the structures before and after it. Those could stop at 0.05 eV/Å, so either may be a shelf and no true minimum.", "top_above_the_reactants_eV": {"rev-vdW-DF2": 1.35, "r²SCAN+rVV10": 1.38, "optB88-vdW": 1.51, "RPBE": 1.81, "range": "0.46 eV, 30% of their mean size (0.16 eV without RPBE)"}, "reaction_energy_eV": {"rev-vdW-DF2": 0.18, "r²SCAN+rVV10": 0.1, "optB88-vdW": 0.34, "RPBE": 0.52, "range": "0.42 eV, 147% of their mean size (0.24 eV without RPBE)", "signs": "agree"}, "rates": {"about": "By transition-state theory, at kT/h over the highest in free energy of the top and the two sides, with no tunnelling, diffusion or count of equivalent paths. Where two fragments meet, a constant is per site, and is to be multiplied by both coverages. The adsorbate's atoms vibrate harmonically on a rigid slab, with imaginary modes and those under 50 cm⁻¹ raised to that, which understates the entropy of what is loosely bound.", "°C": [200, 300, 400], "forward": {"rev-vdW-DF2_zero_point_change_to_the_top_eV": -0.19, "rev-vdW-DF2_prefactor_over_the_top_at_300_°C_per_s": "2.2e+12", "log10_rate_constant_per_s": {"rev-vdW-DF2": [-0.1, 2.1, 3.6], "r²SCAN+rVV10": [-0.4, 1.8, 3.4], "optB88-vdW": [-1.8, 0.7, 2.5], "RPBE": [-4.9, -1.9, 0.3], "range": [4.8, 4.0, 3.3], "range_without_RPBE": [1.7, 1.4, 1.1]}}, "backward": {"rev-vdW-DF2_zero_point_change_to_the_top_eV": -0.14, "rev-vdW-DF2_prefactor_over_the_top_at_300_°C_per_s": "3.2e+12", "log10_rate_constant_per_s": {"rev-vdW-DF2": [1.5, 3.4, 4.8], "r²SCAN+rVV10": [0.3, 2.5, 4.0], "optB88-vdW": [1.5, 3.4, 4.8], "RPBE": [0.3, 2.4, 4.0], "range": [1.2, 1.0, 0.8], "range_without_RPBE": [1.2, 0.9, 0.8]}}}, "in_rev-vdW-DF2": {"apart": {"cyclo[C(CHCH2)CCCHCH]*": "C to 1 Ru (×5); C to 2 Ru (×2)", "O*": "O to 2 Ru", "cyclo[C(CHCH)CCCHCH]*": "C to 3 Ru; C to 1 Ru (×3); C to 2 Ru (×2)", "OH*": "O to 2 Ru"}, "along_the_path": {"before": {"eV_against_the_top_on_the_structures_mesh": -0.81, "parting_C1–H2_Å": 1.1, "forming_H2–O13_Å": 2.74, "bonded": "C to 1 Ru (×3); C to 2 Ru (×2); O to 2 Ru"}, "top": {"eV_against_the_top_on_the_structures_mesh": 0.0, "parting_C1–H2_Å": 1.35, "forming_H2–O13_Å": 1.32, "bonded": "C to 3 Ru; C to 1 Ru (×3); C to 2 Ru (×2); O to 2 Ru"}, "after": {"eV_against_the_top_on_the_structures_mesh": -0.93, "parting_C1–H2_Å": 2.88, "forming_H2–O13_Å": 0.97, "bonded": "C to 3 Ru; C to 1 Ru (×2); C to 2 Ru (×2); O to 2 Ru"}}, "at_the_top": {"bonds_to_the_slab_Å": {"C1–Ru(s)": [2.22, 2.33, 2.42], "C4–Ru(s)": [2.18], "C7–Ru(s)": [2.03, 2.13], "C8–Ru(s)": [2.07, 2.22], "C9–Ru(s)": [2.5], "C11–Ru(s)": [2.23], "O13–Ru(s)": [1.97, 2.05]}, "own_bonds_Å": {"C1–H2": 1.35, "C1–C4": 1.46, "C4–C6": 1.45, "C6–C7": 1.46, "C7–C8": 1.48, "C8–C9": 1.45, "C6–C11": 1.47, "C9–C11": 1.44}, "bader_charge_e": -1.82, "bader_charges_e": {"C1": -0.43, "C4": -0.1, "C6": -0.05, "C7": -0.32, "C8": -0.3, "C9": -0.1, "C11": -0.13, "O13": -0.92}, "work_function_eV": {"clean": 4.87, "with_it": 4.64}, "d_band_centre_of_the_bonded_atoms_when_clean_eV": -1.45, "largest_move_of_a_slab_atom_Å": 0.13, "wavenumbers_cm-1": "1468i 139 191 222 232 249 297 319 357 382 431 488 502 566 570 602 652 715 748 786 807 829 926 980 1006 1013 1060 1106 1110 1152 1240 1270 1276 1317 1366 2559 3000 3048 3065", "structure_Å": "C1 0.00 0.00 0.64; H2 1.12 0.70 0.88; H3 -0.63 0.82 1.12; C4 -0.32 -1.28 1.25; H5 -1.06 -1.28 2.07; C6 0.34 -2.56 1.05; C7 1.64 -2.92 0.51; C8 1.79 -4.39 0.53; C9 0.57 -4.92 1.11; H10 0.44 -5.94 1.50; C11 -0.32 -3.83 1.42; H12 -1.14 -3.88 2.14; O13 2.15 1.48 1.16; Ru(s) 0.81 0.15 -1.43; Ru(s) -1.56 1.26 -0.72; Ru(s) -1.26 -1.43 -0.71; Ru(s) 1.12 -2.55 -1.51; Ru(s) 3.45 -2.29 -0.16; Ru(s) 1.42 -5.26 -1.47; Ru(s) 3.66 -4.99 -0.12; Ru(s) -1.01 -4.16 -0.68; Ru(s) 2.79 3.00 -0.06; Ru(s) 3.21 0.42 -0.12"}}, "run_times": ["a search for a fragment's poses with the learned potential PET-MAD (92 atoms): 767 s on 16 vCPUs (Intel Xeon).", "a search for a step's saddles with the learned potential PET-MAD (93 atoms): 1,829 s on 16 vCPUs (Intel Xeon).", "rev-vdW-DF2 search for a saddle and its ends in our DFT code, with the learned potential PET-MAD choosing the steps, 2 runs (93 atoms): 951 to 1,151 s each on 16 vCPUs (AMD EPYC).", "rev-vdW-DF2 relaxation of a slab in our DFT code (80 atoms): 45 s on 16 vCPUs (AMD EPYC).", "rev-vdW-DF2 single point on a slab in our DFT code, with a search for lower electronic states, 3 runs (80 to 93 atoms): 29 to 724 s each on 16 vCPUs (AMD EPYC, Intel Xeon).", "r²SCAN+rVV10 single point on a slab in our DFT code, with a search for lower electronic states, 2 runs (80 to 93 atoms): 156 to 206 s each on 16 vCPUs (AMD EPYC).", "optB88-vdW single point on a slab in our DFT code, with a search for lower electronic states, 2 runs (80 to 93 atoms): 54 to 97 s each on 16 vCPUs (AMD EPYC).", "RPBE single point on a slab in our DFT code, with a search for lower electronic states, 2 runs (80 to 93 atoms): 37 to 66 s each on 16 vCPUs (AMD EPYC).", "searches for saddles and their ends with a learned potential, and not DFT (93 atoms): 23 s on one shared H100.", "rev-vdW-DF2 force constants of an adsorbate by finite differences in our DFT code, 3 runs (93 atoms): 619 to 1,267 s each on 16 vCPUs (AMD EPYC, Intel Xeon)."]}